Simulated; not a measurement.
{"formula": "MgCoRh2N", "space_group": "P4/mmm", "property": "electric field gradients and quadrupole couplings", "method": {"name": "r²SCAN", "program": "dft", "known_error": "In our tests on 74 crystals, none a known magnet or with a U, 83 quadrupole couplings lay typically 10% from the measured ones, but small ones can be far off, and in four salts with nearly degenerate d orbitals Fe's Mössbauer splittings were mostly 1.6 to 3 times too large."}, "notes": ["The gradients are for atoms at rest. Vzz is the tensor's principal value of largest size. A coupling is the size of eQVzz/h, for the isotope's tabulated quadrupole moment Q (Stone, IAEA, INDC(NDS)-0833, 2021).", "The remaining notes are on the crystal's structure and ground state.", "r²SCAN can give a metal moments that are too large, or that the real one lacks, and can choose the wrong order."], "caution": "Some of these results are doubtful; see the notes after them.", "structure": {"cell": {"a": 4.089, "c": 3.721}, "sites": [["Mg", "1a", 0, 0, 0], ["Co", "1c", 0.5, 0.5, 0], ["Rh", "2e", 0, 0.5, 0.5], ["N", "1d", 0.5, 0.5, 0.5]], "relaxed_in": "r²SCAN", "starting_structure": "a calculated one from the Alexandria database"}, "values": {"sites": {"Mg": {"Vzz_1e21_V_per_m2": -0.61, "asymmetry": 0.23, "isotope": "25Mg", "quadrupole_coupling_size_MHz": 2.92, "highest_NQR_line_MHz": 0.867}, "Co": {"Vzz_1e21_V_per_m2": 3.97, "asymmetry": 0.41, "Vzz_axis": "at right angles to c", "isotope": "59Co", "quadrupole_coupling_size_MHz": 40.3, "highest_NQR_line_MHz": 8.49}, "Rh": {"Vzz_1e21_V_per_m2": 4.54, "asymmetry": 0.23}, "N": {"Vzz_1e21_V_per_m2": -1.87, "asymmetry": 0.28, "isotope": "14N", "quadrupole_coupling_size_MHz": 0.924, "highest_NQR_line_MHz": 0.758}}}, "ground_state": {"method": "r²SCAN", "program": "dft", "energy_above_hull_meV_per_atom": 144, "magnetic_order": "antiferromagnetic", "kind_of_order_is_decided_in_this_method": false}, "notes_on_the_results": {"notes": ["By Löwdin's projections, Co's d orbitals hold 7.72 electrons, and dxy + dx²−y² − (dxz + dyz)/2 − dz² is −0.08, with z along the axis of Vzz. These counts move charge from anions to cations, so they compare only between sites with like neighbours, and to about 0.03 electron. A positive imbalance makes Vzz more positive, but uneven p orbitals, which aren't counted, often outweigh it.", "At Mg, Rh and N, a coarser mesh of k-points may change the gradient by up to a quarter, or by 0.04 × 10²¹ V/m² where it is small.", "The gradients are those of the magnetic state, whose order, uneven filling of the orbitals or slight distortion can give a site a gradient or an asymmetry that the structure's symmetry forbids. Where it makes a site's atoms differ, the largest is given. Vzz runs from −4.40 to +4.54 at Rh. An NQR line leaves out the hyperfine field of that order, which would split it.", "The remaining notes are on the crystal's structure and ground state.", "The magnetic order is undecided, since the lowest states are too close to rank with confidence.", "In its magnetic order, a distortion strains the crystal by up to 0.3%, which is averaged out in the structure that is given."]}, "run_times": {"this_property": ["r²SCAN single point with electric field gradients, 2 runs (10 atoms, spin-polarised): 46 s (3,136 k-points) and 47 s (1,440 k-points) on 16 vCPUs.", "r²SCAN single point (10 atoms, 800 k-points, spin-polarised): 35 s on 16 vCPUs (Intel Xeon).", "Together these used 34 vCPU-minutes."]}}